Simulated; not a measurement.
{"formula": "NpPt6B2", "space_group": "P6/mmm", "property": "Bader charges", "method": {"name": "r²SCAN, with Bader's analysis of the density", "program": "our DFT code", "known_error": "In our tests on over 100 crystals, our DFT code's and VASP's mean charges of an element differed by 0.01 e in the median, and by about 0.3 e at most, in perchlorates, where our DFT code's match a calculation with all the electrons."}, "notes": ["A Bader charge is not an oxidation state: in a salt it's usually smaller, and in an alloy it also counts how the atoms share the space.", "Our own script averages the atoms' charges, and gives any maximum of the density on a bond between two like atoms of a non-metal or metalloid to those atoms.", "Electrons between the atoms, as in an electride, count as an atom's unless the density has a maximum there.", "The values leave out spin–orbit coupling.", "The remaining notes are on the crystal's structure and ground state.", "A partly filled 5f shell has several states in r²SCAN, and a calculation can end in one that is up to 0.1 eV per atom above the lowest, with another gap and another ranking of the magnetic orders. In our tests, r²SCAN's volumes for metals with moments on uranium, plutonium or americium ran from 6% too small to 15% too large.", "The ground state's moments on neptunium are the spins alone, without the orbital moments that spin–orbit coupling brings. The real moments on neptunium, and their order, may be quite different, and in many such metals they vanish.", "DFT can miss strong correlation in the 5f bands of neptunium, so the real states at the Fermi level may be quite different.", "r²SCAN can give a metal moments that are too large, or that the real one lacks, and can choose the wrong order."], "values": {"mean_charges_e": {"Np": 1.78, "Pt": -0.46, "B": 0.5}, "mean_basin_volumes_Å3": {"Np": 20.2, "Pt": 19.6, "B": 5.8}}, "structure": {"cell": {"a": 5.581, "c": 5.544}, "sites": [["Np", "1a", 0, 0, 0], ["Pt", "6i", 0.5, 0, 0.2469], ["B", "2d", "1/3", "2/3", 0.5]], "relaxed_in": "r²SCAN", "starting_structure": "a guess, made by putting other elements into another crystal's structure, and relaxing or resizing it with learned potentials"}, "ground_state": {"method": "r²SCAN", "program": "our DFT code", "energy_above_hull_meV_per_atom": 0, "magnetic_order": "antiferromagnetic"}, "run_times": {"this_property": ["Our DFT code, r²SCAN single point with Bader charges (18 atoms, 405 k-points, spin-polarised): 88 s on 16 vCPUs (Intel Xeon)."]}}